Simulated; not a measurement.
{"formula": "Rb2CrPu3O12", "space_group": "C2/m", "property": "electric field gradients and quadrupole couplings", "method": {"name": "r²SCAN+U (U = 1 eV on Cr and 1 eV on Pu)", "program": "dft", "known_error": "In our tests on 74 crystals, none a known magnet or with a U, 83 quadrupole couplings lay typically 10% from the measured ones, but small ones can be far off, and in four salts with nearly degenerate d orbitals Fe's Mössbauer splittings were mostly 1.6 to 3 times too large."}, "notes": ["The gradients are for atoms at rest. Vzz is the tensor's principal value of largest size. A coupling is the size of eQVzz/h, for the isotope's tabulated quadrupole moment Q (Stone, IAEA, INDC(NDS)-0833, 2021). A site's number counts its element's sites in the structure's order.", "Spin–orbit coupling is left out, which can move the gradients at and beside Pu. In our tests it moved some heavy elements' by next to nothing, and Bi's in Bi₂Se₃ by over half.", "The gradients are those of the magnetic state, whose order, uneven filling of the orbitals or slight distortion can give a site a gradient or an asymmetry that the structure's symmetry forbids. Where it makes a site's atoms differ, the largest is given. An NQR line leaves out the hyperfine field of that order, which would split it.", "The remaining notes are on the crystal's structure and ground state.", "In our tests on oxides, the gap in r²SCAN with a U missed measured ones by 0.5 eV on average, and was about as often too wide as too narrow.", "With spin–orbit coupling a gap in r²SCAN+U is usually too narrow, so it needn't be nearer the real one than the gap without.", "r²SCAN+U can choose the wrong magnetic order, or give one to a crystal that really has none.", "With a U, an order of the d orbitals can distort a crystal far more than it really does."], "caution": "Some of these results are doubtful; see the notes after them.", "structure": {"cell": {"a": 12.468, "b": 7.839, "c": 7.204, "beta": 120.37}, "sites": [["Rb", "4i", 0.373, 0, 0.6503], ["Cr", "2a", 0, 0, 0], ["Pu", "2c", 0, 0, 0.5], ["Pu", "4e", 0.25, 0.25, 0], ["O", "4i", 0.0643, 0, 0.312], ["O", "4i", 0.3225, 0, 0.0465], ["O", "8j", 0.1184, 0.1796, 0.0524], ["O", "8j", 0.1442, 0.2045, 0.6919]], "relaxed_in": "r²SCAN+U (U = 1 eV on Cr and 1 eV on Pu)", "starting_structure": "a calculated one from the Alexandria database"}, "values": {"sites": {"Rb": {"Vzz_1e21_V_per_m2": -0.7, "asymmetry": 0.45, "Vzz_axis": "along c (towards a neighbouring O)", "isotope": "87Rb", "quadrupole_coupling_size_MHz": 2.25, "highest_NQR_line_MHz": 1.16}, "Cr": {"Vzz_1e21_V_per_m2": 2.22, "asymmetry": 0.34, "isotope": "53Cr", "quadrupole_coupling_size_MHz": 8.05, "highest_NQR_line_MHz": 4.1}, "Pu1": {"Vzz_1e21_V_per_m2": null}, "Pu2": {"Vzz_1e21_V_per_m2": null}, "O1": {"Vzz_1e21_V_per_m2": 4.86, "asymmetry": 0.32, "isotope": "17O", "quadrupole_coupling_size_MHz": 3.01, "highest_NQR_line_MHz": 0.886}, "O2": {"Vzz_1e21_V_per_m2": 4.74, "asymmetry": 0.41, "isotope": "17O", "quadrupole_coupling_size_MHz": 2.94, "highest_NQR_line_MHz": 0.855}, "O3": {"Vzz_1e21_V_per_m2": 6.07, "asymmetry": 0.39, "isotope": "17O", "quadrupole_coupling_size_MHz": 3.76, "highest_NQR_line_MHz": 1.1}, "O4": {"Vzz_1e21_V_per_m2": 5.38, "asymmetry": 0.4, "isotope": "17O", "quadrupole_coupling_size_MHz": 3.33, "highest_NQR_line_MHz": 0.97}}}, "ground_state": {"method": "r²SCAN+U", "program": "dft", "energy_above_hull_meV_per_atom": 212, "magnetic_order": "ferromagnetic"}, "notes_on_the_results": {"notes": ["In 10²¹ V/m², Vzz comes out as +49.1 (asymmetry 0.36) at Pu1 and −35.1 (asymmetry 0.64) at Pu2. That isn't given as a value, since the f shell may be partly filled, and this calculation can't be relied on for which of its orbitals are filled.", "The remaining notes are on the crystal's structure and ground state.", "The crystal's relaxation began in space group R-3m with 18 atoms in the primitive cell, and didn't keep that symmetry.", "The ground state's moments on plutonium are the spins alone, without the orbital moments that spin–orbit coupling brings. The real moments on plutonium, and their order, may be quite different, or they may vanish.", "The gap depends on the magnetic order: on the k-points of the final runs in r²SCAN+U, an order with opposed spins at +9.4 meV per Cr or Pu atom has a gap about 0.4 eV wider than the given order's.", "The electrons with a U may settle in several states, and this is the lowest that a search found in this cell."]}, "run_times": {"this_property": ["r²SCAN+U single point with electric field gradients (18 atoms, 5×5×5 k-mesh, spin-polarised): 52 s on 16 vCPUs (Intel Xeon)."]}}